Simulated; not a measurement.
{"formula": "AgInP2Se6", "space_group": "P-31c", "property": "Seebeck coefficient against doping and temperature", "of": {"carriers": "holes"}, "method": {"name": "Boltzmann equation at a constant relaxation time, on HSE06's bands with spin–orbit coupling, as our own script fitted them to its levels and r²SCAN's", "program": "The DFT code and BoltzTraP2 26.3.1", "known_error": "In our tests on 16 doped crystals with gaps under 1 eV in r²SCAN, it missed 66 measured coefficients by 20 μV/K in the median, and nine in ten by under 70. Our checks add no k-points between the lines that a note describes, so a value can occasionally be off by several times what they show, above all where many bands cross near an edge, as in a supercell."}, "notes": ["Each mass is that of one parabolic band with as many holes and the same conductivity or Seebeck coefficient.", "The values without an axis are for grains of all orientations side by side.", "While one sign of carrier conducts, the coefficient depends on how the relaxation time changes with energy, and not on its length. The second set of values has scattering in proportion to the density of states, which in doped crystals missed measurements by more, nearly always falling short, and sometimes had the wrong sign.", "The highest power factor is sought among the dopings of 10¹⁷ to 10²¹ per cm³ that give the coefficient the carriers' own sign, and leave the Fermi level within 0.5 eV of the gap.", "Doping only moves the Fermi level in the static crystal's bands, which is crude at 10²¹ per cm³. Phonon drag and polarons are left out, and whether the crystal can be so doped or so heated isn't calculated.", "The remaining notes are on the crystal's structure and ground state.", "r²SCAN+rVV10 puts Cu's and Ag's filled d levels too high, so such a compound's gap is typically 0.6 to 1.1 eV too narrow, and can close."], "values": {"net_doping_per_cm3": [1e+18, 1e+19, 1e+20, 1e+21], "seebeck_coefficient_microvolt_per_K": {"300 K": [625, 427, 237, 90], "600 K": [721, 523, 326, 143], "900 K": [763, 568, 370, 177]}, "seebeck_coefficient_with_scattering_by_density_of_states_microvolt_per_K": {"300 K": [563, 365, 172, 24], "600 K": [655, 457, 261, 87], "900 K": [568, 514, 319, 136]}, "seebeck_coefficient_by_axis_microvolt_per_K": {"a": {"300 K": [620, 422, 231, 81], "600 K": [712, 514, 317, 133], "900 K": [754, 559, 361, 169]}, "c": {"300 K": [797, 599, 401, 179], "600 K": [820, 621, 421, null], "900 K": [null, null, null, null]}}, "conductivity_over_relaxation_time_1e18_per_ohm_m_s": {"300 K": [0.021, 0.21, 2.0, 15], "600 K": [0.015, 0.14, 1.4, 12], "900 K": [0.011, 0.11, 1.1, 9.4]}, "conductivity_over_relaxation_time_by_axis_1e18_per_ohm_m_s": {"a": {"300 K": [0.03, 0.3, 2.9, 20], "600 K": [0.02, 0.2, 1.9, 15], "900 K": [0.014, 0.14, 1.4, 12]}, "c": {"300 K": [0.0018, 0.018, 0.21, 4.4], "600 K": [0.0038, 0.038, 0.39, null], "900 K": [null, null, null, null]}}, "undoped_seebeck_coefficient_microvolt_per_K": {"900 K": -645}, "undoped_seebeck_coefficient_with_scattering_by_density_of_states_microvolt_per_K": {"900 K": -759}, "undoped_seebeck_coefficient_by_axis_microvolt_per_K": {"a": {"900 K": -619}, "c": {"900 K": -729}}, "undoped_conductivity_over_relaxation_time_1e18_per_ohm_m_s": {"900 K": 0.0015}, "undoped_conductivity_over_relaxation_time_by_axis_1e18_per_ohm_m_s": {"a": {"900 K": 0.0017}, "c": {"900 K": 0.001}}, "undoped_carriers_of_each_sign_per_cm3": {"900 K": 1.2e+16}, "fermi_level_below_the_valence_band_top_eV": {"300 K": [-0.13, -0.07, 0.0, 0.1], "600 K": [-0.32, -0.2, -0.08, 0.07], "900 K": [-0.53, -0.35, -0.17, 0.02]}, "conductivity_mass_in_electron_masses": {"300 K": [1.4, 1.4, 1.4, 1.9], "600 K": [1.9, 1.9, 2.0, 2.4], "900 K": [2.6, 2.6, 2.6, 3.0]}, "seebeck_mass_in_electron_masses": {"300 K": [2.8, 2.8, 2.8, 3.2], "600 K": [2.9, 2.9, 2.9, 2.8], "900 K": [2.8, 2.8, 2.7, 2.6]}, "highest_power_factor_over_relaxation_time_1e10_W_per_m_K2_s": {"300 K": 14, "600 K": 25, "900 K": 30}, "doping_at_that_power_factor_per_cm3": {"300 K": 4e+20, "600 K": 6e+20, "900 K": 9e+20}, "seebeck_coefficient_at_that_power_factor_microvolt_per_K": {"300 K": 136, "600 K": 178, "900 K": 187}, "gap_of_these_bands_eV": 1.42}, "structure": {"cell": {"a": 6.492, "c": 13.416}, "sites": [["Ag", "2c", "1/3", "2/3", 0.25], ["In", "2a", 0, 0, 0.25], ["P", "4f", "1/3", "2/3", 0.6656], ["Se", "12i", 0.0159, 0.3373, 0.6183]], "relaxed_in": "r²SCAN+rVV10", "starting_structure": "a measured one from the Crystallography Open Database"}, "ground_state": {"method": "r²SCAN+rVV10", "program": "dft", "energy_above_hull_meV_per_atom": 0, "magnetic_order": "none"}, "notes_on_the_results": {"notes": ["The bands are r²SCAN's, corrected by a fit to HSE06's own levels at 34 k-points. Near the edges the fit misses a point that is left out of it by about 2 meV, on average.", "The bands have a gap of 1.42 eV, against a gap of 0.93 eV in r²SCAN with spin–orbit coupling.", "The sums count the calculated bands' states within 1.2 eV of the band edges, with BoltzTraP2's limit on the Fermi function's argument (fd._FD_XMAX) set to 60. For the second set, our script finds the mean squared velocity at each energy in bins of 0.005 meV, on up to eight randomly shifted k-meshes.", "BoltzTraP2 interpolated the bands from 109 k-points that symmetry leaves distinct, and misses further points near the edges by about 4 meV. The crystal's lattice planes lie up to 13.4 Å apart, so each k-point near a band edge was put on a line of 12 across the zone, at right angles to those planes. As a check, the sums were repeated with lines of half as many, and with a Fourier series that is smoother from one line to the next, each time with other random shifts. That changes the given tables of Seebeck coefficients and conductivities by 5% or less, with a coefficient's size taken as at least 86 μV/K and at most 500. Any that it changes by over 5%, or doesn't give, is null, as is an axis's coefficient wherever its conductivity is. So is any mass or power factor that rests on one, or itself changes by over 10%, or whose best doping isn't settled.", "At 900 K and light doping, the undoped crystal's own electrons and holes shrink the second set's values. Those values then hang on the gap.", "The undoped values hang on the gap, and the coefficient above all on the assumption that electrons and holes have the same relaxation time. At 900 K they hold only for a perfect crystal, since a real one's defects can outnumber so few carriers. At 300 and 600 K so few carriers cross the gap that they aren't given."]}, "run_times": {"this_property": ["r²SCAN single point, 2 runs (20 atoms): 15 s (32 k-points) and 25 s (108 k-points) on 4 vCPUs (AMD EPYC).", "r²SCAN single point with band energies, 5 runs (20 atoms, 75 k-points): from 8 s (bands at 15 k-points) to 16 s (bands at 55 k-points) on 16 vCPUs (AMD EPYC), summing to 51 s.", "r²SCAN+SOC single point with band energies, 7 runs (20 atoms, 48 k-points): from 20 s (bands at 4 k-points) to 85 s (bands at 55 k-points) on 16 vCPUs, summing to 5.3 min.", "Gaussian-process model of a hybrid's correction to the bands, 3 runs: 1 s each on 4 vCPUs (AMD EPYC), summing to 3 s.", "HSE06+SOC single point with band energies, 5 runs (20 atoms, 12 k-points, bands at 6 k-points, light settings): 1.9 to 3.2 min each on 32 vCPUs (AMD EPYC), summing to 13 min.", "BoltzTraP2, band interpolation and Boltzmann transport, 3 runs (20 atoms, 12 bands): from 13 s to 16 s (both of those: 109 irreducible k-points) on 4 vCPUs (AMD EPYC), summing to 45 s.", "Together these used 8.8 vCPU-hours."]}}